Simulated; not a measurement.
{"formula": "Ni5Pt4Cu4", "space_group": "I4/m", "property": "magnetocrystalline anisotropy and orbital moments", "method": {"name": "r²SCAN with spin–orbit coupling, in the projected form, by second variation, summed by tetrahedra, without the spins' canting", "program": "dft", "known_error": "On 20 ferromagnetic metals in our tests, given their measured structures and orders, it had the measured easy direction for 16 and the anisotropy constant within a factor of two for 10, but another order can reverse its sign. r²SCAN has no unique form for spins that can tilt. On 60 random magnets with small cells, in the DFT code but with smearing, older PAW data and coarser k-meshes, the spin–orbit part in its multicollinear form, which we trust less, differed from the projected form's by a median of 21%, and had the other sign for 6."}, "notes": ["The anisotropy field is 2K/M, the magnetic hardness is √(K/μ₀M²), and the bound on the energy product is for a coercivity as large as that field.", "With so heavy an element, second variation can be a third off a self-consistent result.", "The anisotropy is for 0 K, and includes the dipolar energy. We haven't tested the orbital moments against measurements.", "An element's sites are numbered as they come in the structure.", "The remaining notes are on the crystal's structure and ground state.", "r²SCAN can give a metal moments that are too large, or that the real one lacks, and can choose the wrong order."], "caution": "The crystal's structure or ground state is in some doubt; see the notes after the results.", "values": {"anisotropy_constant_MJ_per_m3": 0.91, "anisotropy_energy_meV_per_magnetic_atom": 0.18, "easy_axis": "c", "direction_is_clear_of_the_k_point_error": true, "anisotropy_field_T": 6.6, "magnetic_hardness_parameter": 3.06, "bound_on_the_energy_product_kJ_per_m3": 24, "spin_magnetisation_T": 0.35, "orbital_moments_μB": {"spins along c": {"Ni1": 0.014, "Ni2": 0.047, "Pt": 0.068}, "spins along a": {"Ni1": 0.057, "Ni2": 0.027, "Pt": 0.072}}}, "structure": {"cell": {"a": 9.322, "c": 3.72}, "sites": [["Ni", "2a", 0, 0, 0], ["Ni", "8h", 0.3145, 0.4591, 0], ["Pt", "8h", 0.146, 0.2292, 0], ["Cu", "8h", 0.0778, 0.6097, 0]], "relaxed_in": "r²SCAN", "starting_structure": "a calculated one from the Alexandria database"}, "ground_state": {"method": "r²SCAN", "program": "dft", "energy_above_hull_meV_per_atom": 35, "magnetic_order": "ferromagnetic", "kind_of_order_is_decided_in_this_method": false}, "notes_on_the_results": {"notes": ["Spin–orbit coupling is added to the collinear state by second variation. In r²SCAN the spin moments within atomic spheres are Ni1 0.88, Ni2 0.87, Pt 0.22 μB.", "The easy axis is c. Spins at right angles to it, along a, cost 0.184 meV per magnetic atom more, so K = 0.91 MJ/m³, to within about 0.18 from the k-points and how they are summed.", "In meV per magnetic atom, the energy along a less that along c is made of +0.109 from spin–orbit coupling in second variation with smearing, +0.074 from removing the smearing and +0.002 from the dipolar fields between the atoms (without a sample's shape). Half the change in each element's spin–orbit energy is Ni −0.026, Pt +0.193, Cu −0.005. That splits what two elements cause together equally between them, and would add up to the first part if second order were exact. Here the shares add up to +0.162, which is far from it, so they are at best a rough guide to which element causes the anisotropy.", "Orbital moments are means over a site's atoms, projected on orthogonalised (Löwdin) atomic orbitals, in second variation, and positive where parallel to the atom's spin.", "The dipolar part is summed over the spin density of the run without spin–orbit coupling. It leaves out each atom's field on itself, taking an atom to be all the points that lie nearest to it.", "In its projected form, r²SCAN sees the spin density only along the direction that is being tested, so a tilt of the spins away from that direction has no exchange field. Symmetry lets the spins cant when they lie along some of these directions. The projected form leaves out the energy of that canting, which can exceed the whole anisotropy, and reverse its sign.", "The finest k-mesh has 10,125 points. The directions' energies are summed on it by tetrahedra, which have no smearing but converge more slowly with the k-mesh. The density, the spin and orbital moments and the elements' shares have a Gaussian smearing of 0.1 eV. The PAW data and the cutoff, of 627 eV, are the defaults of the DFT code.", "The remaining notes are on the crystal's structure and ground state.", "The magnetic order is undecided, since the lowest states are too close to rank with confidence."]}, "run_times": {"this_property": ["r²SCAN single point (13 atoms, 375 k-points, spin-polarised): 64 s on 8 vCPUs (Intel Xeon).", "NumPy and SciPy, dipolar sum over the spin density: 12 s on 8 vCPUs (Intel Xeon).", "r²SCAN single point with force-theorem magnetic anisotropy, continued from the converged state, 2 runs (13 atoms, 375 k-points, spin-polarised): 6.4 min (3,000-point k-mesh for the non-self-consistent bands) and 16 min (10,125-point k-mesh for the non-self-consistent bands) on 8 vCPUs (Intel Xeon).", "Together these used 3.2 vCPU-hours."]}}